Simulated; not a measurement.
{"formula": "Ta4NbRh5", "space_group": "P4/mmm", "property": "electric field gradients and quadrupole couplings", "method": {"name": "r²SCAN", "program": "dft", "known_error": "In our tests on 74 crystals, 83 quadrupole couplings of various elements lay typically 10% from the measured ones, and within 25% four times in five, though small ones can be far off."}, "notes": ["The gradients are for atoms at rest. Vzz is the tensor's principal value of largest size. A coupling is the size of eQVzz/h, for the isotope's tabulated quadrupole moment Q (Stone, IAEA, INDC(NDS)-0833, 2021). A site's number counts its element's sites in the structure's order.", "Spin–orbit coupling is left out, which can move the gradients at and beside Ta. In our tests it moved some heavy elements' by next to nothing, and Bi's in Bi₂Se₃ by over half."], "caution": "Some of these results are doubtful; see the notes after them.", "structure": {"cell": {"a": 2.857, "c": 19.133}, "sites": [["Ta", "2g", 0, 0, 0.2002], ["Ta", "2g", 0, 0, 0.4001], ["Nb", "1a", 0, 0, 0], ["Rh", "1d", 0.5, 0.5, 0.5], ["Rh", "2h", 0.5, 0.5, 0.1016], ["Rh", "2h", 0.5, 0.5, 0.3002]], "relaxed_in": "r²SCAN", "starting_structure": "a calculated one from the Alexandria database"}, "values": {"sites": {"Ta1": {"Vzz_1e21_V_per_m2": null}, "Ta2": {"Vzz_1e21_V_per_m2": null}, "Nb": {"Vzz_1e21_V_per_m2": -1.36, "asymmetry": 0.0, "Vzz_axis": "along c", "isotope": "93Nb", "quadrupole_coupling_size_MHz": 10.5, "highest_NQR_line_MHz": 1.75}, "Rh1": {"Vzz_1e21_V_per_m2": 1.43, "asymmetry": 0.0}, "Rh2": {"Vzz_1e21_V_per_m2": 2.51, "asymmetry": 0.0}, "Rh3": {"Vzz_1e21_V_per_m2": 1.9, "asymmetry": 0.0}}}, "ground_state": {"method": "r²SCAN", "program": "dft", "energy_above_hull_meV_per_atom": 27, "magnetic_order": "none"}, "notes_on_the_results": {"notes": ["In 10²¹ V/m², Vzz comes out as −0.44 (asymmetry 0.00) at Ta1 and −0.06 (asymmetry 0.00) at Ta2. That isn't given as a value, since it changes much with the k-points.", "By Löwdin's projections, Nb's d orbitals hold 4.24 electrons, and dxy + dx²−y² − (dxz + dyz)/2 − dz² is +0.17, with z along the axis of Vzz. These counts move charge from anions to cations, so they compare only between sites with like neighbours, and to about 0.03 electron. A positive imbalance makes Vzz more positive, but uneven p orbitals, which aren't counted, often outweigh it.", "At Rh1, Rh2 and Rh3, a coarser mesh of k-points may change the gradient by up to a quarter, or by 0.04 × 10²¹ V/m² where it is small."]}, "run_times": {"this_property": ["r²SCAN single point with electric field gradients, 2 runs (10 atoms): 15 s (1,296 k-points) and 18 s (2,400 k-points) on 16 vCPUs (AMD EPYC).", "r²SCAN single point (10 atoms, 576 k-points): 24 s on 4 vCPUs (AMD EPYC).", "Together these used 10 vCPU-minutes."]}}